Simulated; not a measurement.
{"property": "binding of a point defect to a dislocation", "host": "Si", "host_structure": "diamond-cubic", "dislocation": "90° Shockley partial", "burgers_vector": "1/6⟨112⟩, 2.22 Å long", "line": "⟨110⟩", "glide_plane": "{111}", "form": "glide set, with the single-period reconstruction, which in r²SCAN lies 0.06 eV/Å above the lowest form found", "defect": "Mn in place of Si", "series": ["Substitutes for Si, and its vacancy, at the 90° Shockley partial (single period) in Si, by defect", "Mn in place of Si at the dislocations of Si, by dislocation", "Substitutional Mn at the 90° Shockley partial (single period) in diamond-cubic elements, by host"], "definition": "The defect's energy in the perfect crystal less that at its best place found at the core, each over the same cell without it, so that a positive value means attraction. The defect is defined by the atoms added and removed, and may take any shape. The main value has the Fermi level at the middle of each method's own gap, and on each side the charge that HSE06 makes stable there, among those found. The cores' own bands keep their filling.", "cell": "A periodic cell of 576 atoms, 15.4 Å long along the line, has two straight dislocations of opposite sign, joined by a ribbon of intrinsic stacking fault. Each lies 19 Å from the nearest other, and the cell was strained to cancel its mean stress, except along the line. One dislocation takes the defect.", "method": "Plane-wave PAW DFT in our DFT code, at 0 K, with no vibrations or spin–orbit coupling. Every run has a cutoff of 330 eV (the middle of its fade, and below the program's default for many elements) and Gaussian smearing of 0.01 eV. r²SCAN relaxed the structures, at its own lattice. The values in HSE06 and a dielectric-dependent r²SCAN hybrid (8.5% exact exchange, which is 1/ε∞ in r²SCAN) are single points on those. Each supercell's energy follows our DFT code's search for lower electronic states, magnetic ones included. The reference is a perfect supercell of 576 atoms with the same length along the line. Forces are under 0.02 eV/Å, at the k-point (¼, ¼, ¼). Charged cells have Kumagai and Oba's correction, with r²SCAN's static permittivity (a mean of 11.7), and the two cells are aligned by the potential at the atoms farthest from the cores. A charge counts only where our own test finds its carriers bound to the defect, and not spread through the cell or along a core. A carrier that only a hybrid's own relaxation would trap is missed.", "search": "At the core the learned potential PET-OMat made 64 relaxations, from unlike sites and from random leaps. At each charge of the main search another learned potential relaxed 44 starts. DFT relaxed 10 structures: the lowest of those and some sites picked for their strain or bonding, and at other charges its own lowest and some with a bond opened. The perfect crystal was searched likewise, with 5 in DFT.", "known_errors": "This kind of calculation missed its small check against measurements. In Si, r²SCAN binds neutral O 44% and neutral B 90% more strongly than measured, and neutral Au 53% more weakly, though measurements average over sites. A weaker check of sites, mostly against images of nitride alloys, passed with 9 of 10: in eight cases in GaN, AlN and diamond (four from one experiment) r²SCAN puts the solute on the observed side of the core, as its size alone would, and in GaN it picks the dislocation that gathers more Al, but not the one that gathers more Mg. Binding energies in other hosts, and the charge levels, are unchecked. In 15 repeats, a cell with 1.8 times the atoms changed r²SCAN's binding by 0.025 eV (3%) on average, and by up to 0.08 eV (20%) for a charged dopant in GaAs. In 5, a longer line changed it by 0.016 eV (1%) on average. In 29 random cases, two searches from different seeds, one twice as wide and neither with exchanges of atoms, gave main values within 0.05 eV in 25. For a vacancy and an interstitial in SiC they differed by 0.6 and 0.7 eV (19 and 66%). In 6 cases the energy at some charge differed by over 0.1 eV, so the other charges and the levels are less sure. On 67 bindings in 14 semiconductors, r²SCAN in VASP differed by 0.024 eV (2%) on average, and at most by 0.18 eV (43%), for Cu in InP. That leaves out five in which VASP ended in another spin state, and those in which it gave no value. In 58 tests of r²SCAN, PBEsol and RPBE on small cells, these settings gave forces within 0.5% of those at 600 eV with the default cores.", "charge": {"at_the_core": 0, "in_the_perfect_crystal": 0}, "binding_energy_eV": {"r²SCAN": 1.42, "HSE06": 1.53, "dielectric-dependent r²SCAN hybrid": 1.48}, "agreement": "All find attraction. They span 0.11 eV, or 7% of their mean size.", "by_charge": {"+1": {"r²SCAN at the core": "leaves holes in a band", "r²SCAN in the perfect crystal": "4 Si at 2.42 Å, 2.0 μB"}, "0": {"r²SCAN at the core": "5 Si at 2.41–2.92 Å, 3.0 μB", "r²SCAN in the perfect crystal": "4 Si at 2.41 Å, 3.0 μB", "binding_eV": {"r²SCAN": 1.42, "HSE06": 1.53}}, "−1": {"r²SCAN at the core": "5 Si at 2.41–2.90 Å, 4.0 μB", "r²SCAN in the perfect crystal": "4 Si at 2.40–2.41 Å, 4.0 μB", "binding_eV": {"r²SCAN": 1.45, "HSE06": 1.5}}, "−2": {"r²SCAN at the core": "not calculated", "r²SCAN in the perfect crystal": "4 Si at 2.40 Å, 5.0 μB, and metastable, as freeing carriers to a band gains 0.11 eV"}}, "charge_levels": {"about": "Transitions between the charges that count, in eV above the perfect crystal's valence edge, so with no shallow, hydrogen-like ones. HSE06 has only the charges that r²SCAN makes stable in or near its gap, at the core or in the crystal. The core's are given only within the window in which the clean core stays neutral, as judged by the clean array's bands and by opening a bond to trap two carriers.", "r²SCAN": {"crystal's_gap": 0.77, "in_the_perfect_crystal": {"+1/0": 0.17, "0/−1": 0.51}, "window": [0.08, 0.59], "at_the_core": {"0/−1": 0.48}, "binding_eV_with_the_Fermi_level_at_the_window's_ends": [1.33, 1.45]}, "HSE06": {"crystal's_gap": 1.15, "in_the_perfect_crystal": {"+1/0": 0.26, "0/−1": 0.61, "−1/−2": 1.0}, "window": [0.1, 0.98], "at_the_core": {"0/−1": 0.65}, "binding_eV_with_the_Fermi_level_at_the_window's_ends": [1.37, 1.5]}}, "by_place": {"about": "r²SCAN's binding at each unlike place that it relaxed, with the charge 0 there and in the perfect crystal.", "columns": ["x from the core's middle (Å)", "y", "the clean site's volume (% over the crystal's)", "nearest atoms", "binding (eV)"], "rows": [[0.9, -0.4, -1.2, "5 Si at 2.41–2.92 Å", 1.42], [-0.6, -0.4, 0.0, "5 Si at 2.42–2.91 Å", 1.4], [-1.6, 0.2, 1.1, "5 Si at 2.27–2.75 Å", 1.1], [0.6, 3.4, 6.3, "4 Si at 2.46–2.52 Å", 0.41], [-0.5, -3.6, -6.1, "4 Si at 2.34–2.36 Å", 0.23], [-8.3, 10.0, 0.0, "4 Si at 2.39–2.42 Å", 0.08, "between the dislocations"]]}, "structures_in_r²SCAN": {"about": "Of the main states. Atoms are given in Å from the guest, with z along the line, and at the core y normal to {111}. The crystal's nearest neighbours are 2.36 Å apart. A Löwdin charge depends on its basis, and suits only a comparison of the two places.", "clean_core": {"period_ang": 3.85, "in_7.70_ang_of_line": {"rings_of_3_4_5_or_7_atoms": {"5": 2, "7": 6}, "atoms_without_their_four_usual_neighbours": {}}, "shortest_and_longest_bonds_ang": {"Si–Si": [2.31, 2.45]}, "least_and_greatest_bond_angle_deg": [97, 134]}, "at_the_core": {"ang_from_the_core's_middle": 0.9, "side": "level with its middle", "clean_site's_Voronoi_volume_percent_over_the_crystal's": -1.2, "clean_site's_neighbours": {"Si": 4}, "electron's_potential_energy_at_the_clean_site_over_the_far_atoms'_eV": -0.08, "nearest_atoms": "5 Si at 2.41–2.92 Å", "ang_off_its_site": 0.49, "host_atoms_that_moved_over_0.3_bonds": 0, "Lowdin_charge_e": 0.86, "moment_added_to_the_cell_muB": 3.0, "guest's_Hirshfeld_moment_muB": 3.46, "atoms": ["Mn 0.00 0.00 0.00", "Si 1.12 0.68 2.03", "Si -1.92 -0.11 1.48", "Si 1.53 0.70 -1.78", "Si 0.87 -2.29 -0.23", "Si -2.76 0.76 -0.57", "Si -1.80 -0.15 -2.64", "Si -1.27 -3.19 -0.35", "Si 0.45 -0.15 -3.61", "Si 0.95 3.07 1.74", "Si -2.31 -2.41 1.58", "Si 1.01 3.06 -2.09", "Si -0.22 3.85 -0.21", "Si 3.51 0.03 1.87", "Si 1.87 -3.11 1.73", "Si -2.53 3.13 -0.34", "Si -2.29 -2.42 -2.32", "Si 0.34 -0.13 4.14"]}, "in_the_perfect_crystal": {"nearest_atoms": "4 Si at 2.41 Å", "ang_off_its_site": 0.03, "host_atoms_that_moved_over_0.3_bonds": 0, "Lowdin_charge_e": 0.85, "moment_added_to_the_cell_muB": 3.0, "guest's_Hirshfeld_moment_muB": 3.49, "relaxation_volume_from_the_cell's_pressure_ang3": 2.8, "atoms": ["Mn 0.00 0.00 0.00", "Si 0.04 2.40 -0.11", "Si 1.06 -0.88 1.97", "Si -2.25 -0.87 0.05", "Si 1.14 -0.74 -2.00", "Si -1.09 3.09 1.86", "Si 3.28 -0.03 1.88", "Si -3.29 -0.02 -1.91", "Si 1.10 -3.12 -1.92", "Si -0.02 -0.03 3.86", "Si 2.25 3.16 -0.04", "Si -3.36 -0.03 1.94", "Si 3.36 0.00 -1.97", "Si 0.00 0.00 -3.90", "Si -1.12 3.17 -1.99", "Si -2.24 -3.20 0.01", "Si 1.11 -3.21 1.94"]}}, "run_times": ["r²SCAN relaxation of the host alone in the dipole's cell, with a search for lower electronic states, in our DFT code (576 atoms): 340 s on 32 vCPUs (AMD EPYC).", "a search of a defect's sites and shapes, with the learned potential PET-OMat, 2 runs (576 atoms): 196 to 321 s each on 16 vCPUs (AMD EPYC, Intel Xeon).", "r²SCAN relaxation of the defect in the dipole's cell, with a search for lower electronic states, in our DFT code, 10 runs (576 atoms): 49 to 61 s each on one H100.", "relaxations with a learned potential, and not DFT, 7 runs (576 atoms): 5 to 12 s each on one shared H100.", "HSE06 single point of the defect in the dipole's cell, with a search for lower electronic states, in our DFT code, 2 runs (576 atoms): 66 to 72 s each on one H100.", "HSE06 single point of the host alone in the dipole's cell, with a search for lower electronic states, in our DFT code (576 atoms): 47 s on one H200.", "r²SCAN relaxation of carriers that the clean core traps, in the dipole's cell, with a search for lower electronic states, in our DFT code, 2 runs (576 atoms): 328 to 1,663 s each on 32 vCPUs (AMD EPYC).", "dielectric-dependent r²SCAN hybrid single point of the defect in the dipole's cell, with a search for lower electronic states, in our DFT code (576 atoms): 75 s on one H100.", "dielectric-dependent r²SCAN hybrid single point of the host alone in the dipole's cell, with a search for lower electronic states, in our DFT code (576 atoms): 59 s on one H200.", "r²SCAN relaxation of the host alone in the perfect supercell, with a search for lower electronic states, in our DFT code (576 atoms): 321 s on 32 vCPUs (AMD EPYC).", "r²SCAN relaxation of the defect in the perfect supercell, with a search for lower electronic states, in our DFT code, 2 runs (576 atoms): 1,828 to 3,883 s each on 32 vCPUs (Intel Xeon).", "r²SCAN relaxation of the defect in the perfect supercell, with a search for lower electronic states, in our DFT code, 3 runs (576 atoms): 46 to 98 s each on one H100.", "HSE06 single point of the defect in the perfect supercell, with a search for lower electronic states, in our DFT code, 4 runs (576 atoms): 85 to 153 s each on one H100.", "HSE06 single point of the host alone in the perfect supercell, with a search for lower electronic states, in our DFT code (576 atoms): 47 s on one H100.", "dielectric-dependent r²SCAN hybrid single point of the defect in the perfect supercell, with a search for lower electronic states, in our DFT code (576 atoms): 96 s on one H100.", "dielectric-dependent r²SCAN hybrid single point of the host alone in the perfect supercell, with a search for lower electronic states, in our DFT code (576 atoms): 56 s on one H200."]}